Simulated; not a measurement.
{"guest": "Cu", "face": "Nb(110)", "about": "Cu in place of Nb, from the face inwards. That bears on whether it gathers at the face of a growing film of Nb, or is buried in it.", "method": "Plane-wave PAW DFT in VASP 6.6.1, with its usual datasets at 450 eV. rev-vdW-DF2 made the structures, from the proposals of the learned potential PET-MAD. RPBE, BEEF-vdW and r²SCAN+rVV10 are single points on those, with all lengths scaled to each one's own lattice. The face is an ideal one, in a small cell with no other defect, and energies are electronic unless they say otherwise. The slab is Nb48, 11.6 Å thick with its lowest 16 atoms held, in a cell of 0.61 nm² by 25.1 Å. Its k-mesh is 3×3 for structures and 4×4 shifted for energies, which are extrapolated from a Gaussian smearing of 0.2 eV, and have a dipole correction. The slab's runs have no spin, and each state was tested for a magnet from one start in rev-vdW-DF2. Against rev-vdW-DF2's, lengths are +1.2% in RPBE, +0.8% in BEEF-vdW, +0.1% in r²SCAN+rVV10. The guest is counted from solid Cu, and the atom that it replaces from solid Nb.", "search": "One Nb atom was replaced in each of 3 of its planes. At each site, PET-MAD relaxed 32 starts up to 1.5 Å off the site, and DFT the lowest one or two that stayed within 2.4 Å of it and left the other atoms on theirs. Any structure in which whole planes of the film had slid was set aside, even if lower, since these values are for the unfaulted film. The guest may be lower between the atoms, on top of the face, or where a neighbour has filled the site, none of which is sought here, and nor is any barrier.", "known_errors": ["Our check against measurements, mostly quoted ones, had only lone atoms in pure metals, with no halogen and only two on a lattice site. It added the interstitials' zero-point energies. For the deepest H's energy against the enthalpy of solution in the bulk, in 14 cases (H), rev-vdW-DF2 was off by a mean 0.11 eV (24% of their mean size), and by 21% in the changes between them, which met our mark. The first figure is 42% in RPBE, 52% in BEEF-vdW and 23% in r²SCAN+rVV10. For the face's state against the deepest, beside the enthalpy of segregation, in 15 cases (C, S, Si and H), rev-vdW-DF2 was off by a mean 0.29 eV (23% of their mean size), and by 56% in the changes between them, which missed our mark. The first figure is 25% in RPBE, 25% in BEEF-vdW and 30% in r²SCAN+rVV10. Those on a lattice site were off by 0.70 eV (50%) and 0.75 eV (79%), against measurements that we had marked beforehand as weak.", "In random samples, the differences between a case's states and tops moved by a mean 0.01 eV (1% of their mean size) and at most 0.10 eV, in 174 cases, with two more k-points each way in rev-vdW-DF2. Lone atoms' formation energies then moved by a mean 0.01 eV (1% of their mean size) and at most 0.14 eV, in 171 cases. The Bader charges' grid wasn't tested.", "Our DFT code, a second code with its own datasets, differed on the energies between states and tops by a mean 0.02 eV (1% of their mean size) and at most 0.14 eV, in 122 cases, and in r²SCAN+rVV10 by a mean 0.02 eV (1% of their mean size) and at most 0.15 eV, in 122 cases. It didn't repeat the formation energies.", "On lattice sites, a larger slab moved those differences in rev-vdW-DF2 by a mean 0.11 eV (13% of their mean size) and at most 0.53 eV, in 18 cases, and the formation energies by a mean 0.09 eV (5% of their mean size) and at most 0.59 eV, in 20 cases.", "Between the atoms, a larger slab moved those differences in rev-vdW-DF2 by a mean 0.08 eV (4% of their mean size) and at most 0.37 eV, in 9 cases, and the formation energies by a mean 0.05 eV (4% of their mean size) and at most 0.20 eV, in 9 cases.", "With three times the starts, on the same potential, 1 of 119 states and 1 of 15 tops were new or over 0.05 eV lower."], "sites": [{"site_under_the_outermost_atoms_Å": 0.0, "the_guest_lies": "in the site", "formation_energy_eV": {"rev-vdW-DF2": 0.02, "RPBE": -0.05, "BEEF-vdW": -0.04, "r²SCAN+rVV10": 0.07, "range": "0.12 eV, of values near zero", "signs": "differ"}, "energy_over_that_at_4.6_Å_eV": {"rev-vdW-DF2": -0.36, "RPBE": -0.42, "BEEF-vdW": -0.47, "r²SCAN+rVV10": -0.34, "range": "0.13 eV, 33% of their mean size", "signs": "agree"}, "in_rev-vdW-DF2": {"move_off_the_site_Å": 0.13, "height_over_the_clean_face's_outermost_atoms_Å": -0.13, "nearest_neighbours_Å": {"Nb": [2.67, 2.67, 2.91, 2.91, 2.91, 2.91, 3.15, 3.15, 3.25, 3.26]}, "bader_charge_e": -0.67, "largest_move_of_a_film_atom_Å": 0.09, "it_and_its_neighbours_Å": "Cu 0.00 0.00 -0.13; Nb 1.36 -0.96 -2.22; Nb -1.36 0.96 -2.22; Nb -2.74 -0.99 -0.05; Nb 0.02 2.91 -0.05; Nb -0.01 -2.91 -0.05; Nb 2.74 0.98 -0.05; Nb -1.36 -1.92 -2.23; Nb 1.36 1.92 -2.23; Nb -2.65 1.88 -0.01; Nb 2.66 -1.88 -0.01"}}, {"site_under_the_outermost_atoms_Å": 2.2, "the_guest_lies": "in the site", "formation_energy_eV": {"rev-vdW-DF2": 0.76, "RPBE": 0.75, "BEEF-vdW": 0.8, "r²SCAN+rVV10": 0.79, "range": "0.05 eV, 6% of their mean size", "signs": "agree"}, "energy_over_that_at_4.6_Å_eV": {"rev-vdW-DF2": 0.38, "RPBE": 0.37, "BEEF-vdW": 0.37, "r²SCAN+rVV10": 0.38, "range": "0.01 eV, 3% of their mean size", "signs": "agree"}, "in_rev-vdW-DF2": {"move_off_the_site_Å": 0.08, "height_over_the_clean_face's_outermost_atoms_Å": -2.33, "nearest_neighbours_Å": {"Nb": [2.77, 2.77, 2.8, 2.8, 2.82, 2.82, 2.82, 2.82, 3.22, 3.22, 3.23, 3.23, 3.26, 3.26]}, "bader_charge_e": -0.68, "largest_move_of_a_film_atom_Å": 0.11, "it_and_its_neighbours_Å": "Cu 0.00 0.00 -2.33; Nb -1.31 0.93 -0.07; Nb 1.32 -0.93 -0.07; Nb 1.34 -0.95 -4.60; Nb -1.34 0.95 -4.60; Nb -0.02 2.82 -2.27; Nb -2.66 -0.92 -2.27; Nb 2.66 0.92 -2.27; Nb 0.02 -2.82 -2.27; Nb 1.31 1.86 -0.05; Nb -1.31 -1.86 -0.05; Nb 1.33 1.88 -4.58; Nb -1.33 -1.88 -4.58; Nb -2.66 1.88 -2.29; Nb 2.66 -1.88 -2.29"}}, {"site_under_the_outermost_atoms_Å": 4.6, "the_guest_lies": "in the site", "formation_energy_eV": {"rev-vdW-DF2": 0.38, "RPBE": 0.38, "BEEF-vdW": 0.43, "r²SCAN+rVV10": 0.41, "range": "0.05 eV, 12% of their mean size", "signs": "agree"}, "in_rev-vdW-DF2": {"move_off_the_site_Å": 0.01, "height_over_the_clean_face's_outermost_atoms_Å": -4.59, "nearest_neighbours_Å": {"Nb": [2.82, 2.82, 2.83, 2.84, 2.84, 2.84, 2.84, 2.84, 3.24, 3.24, 3.25, 3.25, 3.28, 3.28]}, "bader_charge_e": -0.75, "largest_move_of_a_film_atom_Å": 0.08, "it_and_its_neighbours_Å": "Cu 0.00 0.00 -4.59; Nb -1.34 0.94 -2.29; Nb 1.34 -0.95 -2.29; Nb 1.33 -0.94 -6.91; Nb -1.33 0.94 -6.91; Nb 0.01 -2.84 -4.61; Nb 2.68 0.94 -4.61; Nb -2.68 -0.94 -4.61; Nb -0.01 2.84 -4.61; Nb -1.33 -1.89 -2.31; Nb 1.34 1.89 -2.31; Nb 2.65 -1.88 -4.61; Nb -2.65 1.88 -4.61; Nb -1.34 -1.89 -6.90; Nb 1.34 1.89 -6.90"}}], "run_times": ["rev-vdW-DF2 single points on a crystal at several volumes in VASP, 2 runs (1 atoms): 382 to 406 s each on 16 vCPUs (AMD EPYC).", "RPBE single points on a crystal at several volumes in VASP, 2 runs (1 atoms): 24 to 25 s each on 16 vCPUs (AMD EPYC, Intel Xeon).", "BEEF-vdW single points on a crystal at several volumes in VASP, 2 runs (1 atoms): 333 to 380 s each on 16 vCPUs (AMD EPYC).", "r²SCAN+rVV10 single points on a crystal at several volumes in VASP, 2 runs (1 atoms): 81 to 96 s each on 16 vCPUs (AMD EPYC).", "a search with the learned potential PET-MAD, 4 runs (48 atoms): 30 to 98 s each on 16 vCPUs (AMD EPYC, Intel Xeon).", "rev-vdW-DF2 relaxation of a slab in VASP, with the learned potential PET-MAD choosing the steps, 5 runs (48 atoms): 1,000 to 3,428 s each on 16 vCPUs (AMD EPYC, Intel Xeon).", "rev-vdW-DF2 single point on a slab in VASP, with Bader's charges by critic2, 4 runs (48 atoms): 787 to 1,199 s each on 16 vCPUs (AMD EPYC).", "RPBE, BEEF-vdW and r²SCAN+rVV10 single points on a slab in VASP, 4 runs (48 atoms): 3,287 to 4,356 s each on 16 vCPUs (AMD EPYC, Intel Xeon).", "rev-vdW-DF2 test for spin in VASP, 4 runs (48 atoms): 1,740 to 2,326 s each on 16 vCPUs (AMD EPYC, Intel Xeon)."]}